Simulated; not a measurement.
{"formula": "BaCa2Al", "space_group": "P4mm", "property": "orbital make-up of the electronic states", "method": {"name": "r²SCAN, with Löwdin's projections of the states", "program": "our DFT code", "known_error": "In our tests on 61 crystals, our DFT code and VASP agreed within 0.05 eV on a centre and 1 point on a share nine times in ten, but another choice of orbitals often changes a share by 10 to 60% of itself, and typically moves a centre by 0.1 eV, or by 0.3 for an early metal's d and 0.7 for a metal's p."}, "notes": ["Our DFT code projects the states on free atoms' orbitals, made orthogonal by Löwdin's method, and our own script averages over energy, so counts and shares are approximate.", "A shell's centre is the mean energy of the middle 80% of its filled states, over all its element's atoms, and its marks are the means around their 10% and 90% points. Its count includes its share of the bonds, so a formally empty shell has one too.", "Energies are from the Fermi level, and states are counted down to −17 eV. A shell may have gaps between its marks, so its centre is a mean and needn't be a level. Weight in a distant band can pull a mark far out, and the centre too.", "Densities of states are of both spins, and are converged to about 5%, except beside narrow peaks and in dips. Those at the Fermi level are averaged over about 0.1 eV, so beside a steep edge they take in its tail.", "The rest of the states lies in shells that aren't named, such as most elements' outer s, or in no orbital, as between the atoms. Most metals' empty p shells aren't projected on, so their neighbours' counts and shares take in part of that weight.", "The empty d shells of Ba and Ca are projected on for the shares, and not for the counts.", "The d shells of Ba and Ca are wide enough to take in part of the neighbours' states, so their weight at the Fermi level can be too high.", "These states are calculated without spin–orbit coupling, which would split Ba 5p."], "caution": "The crystal's structure or ground state is in some doubt; see the notes after the results.", "structure": {"cell": {"a": 4.003, "c": 9.754}, "sites": [["Ba", "1a", 0, 0, 0], ["Ca", "1a", 0, 0, 0.3824], ["Ca", "1b", 0.5, 0.5, 0.6569], ["Al", "1b", 0.5, 0.5, 0.2281]], "relaxed_in": "r²SCAN", "starting_structure": "a calculated one from the Alexandria database"}, "values": {"filled_shells": {"Ba 5p": {"electrons_per_atom": 6.0, "centre_eV": -14.25, "lower_mark_eV": -14.6, "upper_mark_eV": -14.0}, "Al 3p": {"electrons_per_atom": 3.0, "centre_eV": -1.15, "lower_mark_eV": -2.9, "upper_mark_eV": -0.3}}, "states_at_the_fermi_level_per_eV_per_atom": 0.64, "mean_states_per_eV_per_atom_in_ranges_from_the_fermi_level": {"−1.5 to 0 eV": 0.81, "−0.3 to 0 eV": 0.73, "0 to 0.3 eV": 0.59, "0 to 1.5 eV": 1.15}, "shares_at_the_fermi_level_percent": {"Ca 3d": 30, "Ba 5d": 26, "Al 3p": 21, "the rest": 23}, "states_at_the_fermi_level_per_eV_per_atom_of_its_element": {"Ba 5d": 0.66, "Ca 3d": 0.39, "Al 3p": 0.54}}, "ground_state": {"method": "r²SCAN", "program": "our DFT code", "energy_above_hull_meV_per_atom": 75, "magnetic_order": "ferromagnetic", "kind_of_order_is_decided_in_this_method": false}, "notes_on_the_results": {"notes": ["Within 1.5 eV of the Fermi level the density of states, per eV and atom and averaged over about 0.1 eV, is highest (1.52) at +0.90 eV. Within 1.5 eV of the Fermi level it is lowest (0.49) at −0.85 eV.", "The remaining notes are on the crystal's structure and ground state.", "The magnetic order is undecided, since a rougher run with opposed spins, which are slight within the atomic spheres, ended near or below parallel spins and wasn't followed up. DFT often gives a metal weak moments that the real one lacks, so this one's may not be real."]}, "run_times": {"this_property": ["Our DFT code, r²SCAN single point with density of states, 6 runs (4 atoms, 1,792-point k-mesh for the density of states, spin-polarised): from 29 s (324 k-points) to 55 s (1,014 k-points) on 16 vCPUs (AMD EPYC), summing to 4.5 min.", "Of these, the runs added for the analysis of the shells (methods run: r²SCAN) used 36 vCPU-minutes.", "Of these, the runs added for the analysis of the Fermi level (methods run: r²SCAN) used 35 vCPU-minutes.", "A calculation may also rest on runs that weren't added for it."]}}